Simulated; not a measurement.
{"material": "amorphous SiO₂/largely crystalline HfO₂ with an oxide layer of 50% Po and 50% Zr", "family": "dipole layers between amorphous silica and largely crystalline hafnia", "design": {"dopant": "Zr", "codopant": "Po", "share": 50}, "added_cations_1e14_per_cm2": {"Po": 3.63, "Zr": 3.63}, "method": "Learned potentials made this structure. NEP89 quenched the two films, and PET-MAD relaxed them, and then, with every mass set to 25 u, melted the middle of the stack at 5000 K, held it at 3200 K for 4.5 ps, cooled it to 1400 K in 9 ps and then to 100 K, and relaxed it. r²SCAN at 500 eV (PAW, Γ point, dipole correction) then relaxed it for up to 12 steps, towards 0.12 eV/Å. Atoms tagged 0 stayed where the potentials put them, and those tagged 2 moved as one body. The undoped stacks' and crystalline oxides' values were calculated beforehand in the DFT code, with the same PAW files. A threshold shift is the vacuum step of a blank, which is the same stack with a layer of HfO₂, less this stack's.", "check_against_measurements": "This method missed its check: for six elements, differences between mean shifts were 0.32 V off, where 0.25 was allowed and predicting no change gives 0.44. That supports a large change's direction, and not its size. The other quantities are unchecked. No measured shift was compared for Po. No measured shift was compared for Zr.", "limits": "There is no silicon channel, gate metal or fixed charge, and the layer was put at the interface by hand. The potentials have no explicit long-range electrostatics. PET-MAD's energies favour large dipoles more than r²SCAN's do, so it probably exaggerates differences between layers. The slab's free faces can set its gap. The melt's height is fixed by an assumed volume for each oxide, which the added thickness mostly repeats.", "note": "This is one small glass. Its step scatters from glass to glass by 0.6 to 1.2 V, depending on the layer, so only the mean of many is a prediction. A state's shares are as the DFT code divides it among the atoms, and another division would give other shares.", "zero_of_the_shifts": "The blank only adds HfO₂ to HfO₂, which should shift nothing, yet its vacuum step lies 0.26 ± 0.05 V from that of the stack with no layer, for an unknown cause. So the zero of these shifts is unsure by about that much, and those from the blank were mostly more negative than the measured ones.", "threshold_shift_of_all_cells_V": {"mean": -0.656, "standard_error": 0.065, "cells": 125, "mean_from_the_stack_with_no_layer": -0.385}, "r2SCAN": {"vacuum_step_hafnia_less_silica_eV": -1.104, "slab_gap_eV": 3.872, "highest_filled_state_shares": {"O": 0.84, "Si": 0.0, "Hf": 0.02, "Zr": 0.01, "Po": 0.14}, "lowest_empty_state_shares": {"O": 0.43, "Si": 0.01, "Hf": 0.03, "Zr": 0.11, "Po": 0.42}, "threshold_shift_V": -0.718, "largest_force_left_eV_per_angstrom": 0.114, "dopants": {"Po": {"effective_coordination_number": 4.41, "oxygen_bond_angstrom": 2.127, "share_of_its_oxygens_on_Si": 0.14, "share_of_its_oxygens_on_Hf": 0.5}, "Zr": {"effective_coordination_number": 4.97, "oxygen_bond_angstrom": 2.064, "share_of_its_oxygens_on_Si": 0.29, "share_of_its_oxygens_on_Hf": 0.62}}, "Si_O_Si_bridges": 45, "oxygens_on_one_Si": 7, "O_O_bonds": 0}, "structure_from_the_learned_potentials": {"cell_angstrom": [10.5, 10.5, 29.0], "elements": "O O Si O O O O O O Si Si Si Si O O Si O Si O O O Si Si O O Si O O Si O O O O Si O Si Si O O Si O O O O O O O O Si O O O Si O O O O Si Si Si Si O Si Si O O O O O Si O O Hf O O Hf O Hf Hf O O O Hf Hf O O Hf O Hf O Hf O O O Hf O Hf O O O O O Hf O O O O O O O O O O O O O O O O Hf O O Hf Hf O O O Hf O O Hf Hf O O O Hf O O Hf Hf O Hf Hf Hf O Zr O O O Zr O O Po O O O Zr Po O Zr O O Po O O Po O O", "tags": "110010010100100011101110111010101001111001101001011001010110000100111010212121212121211122222212111112212222111211112111111211222211222212212122111111111111111111111111", "positions_angstrom": [[1.376, 0.444, 11.659], [4.387, 8.437, 9.683], [0.344, 5.976, 5.996], [9.718, 9.804, 5.184], [5.145, 4.912, 10.316], [4.152, 6.838, 7.682], [7.251, 0.693, 5.068], [3.189, 0.77, 16.604], [0.529, 8.757, 7.303], [6.853, 10.116, 11.173], [0.458, 9.596, 8.675], [3.5, 6.407, 6.255], [5.297, 5.198, 11.956], [6.832, 5.11, 6.546], [0.654, 3.058, 7.727], [5.507, 4.121, 6.414], [6.917, 10.263, 9.56], [9.398, 8.679, 11.086], [9.855, 2.781, 9.954], [6.113, 8.684, 7.688], [1.873, 2.337, 10.036], [6.09, 4.186, 9.221], [8.371, 6.131, 12.376], [4.323, 5.068, 5.799], [0.352, 8.64, 11.849], [1.691, 9.414, 11.291], [4.311, 6.039, 15.715], [5.189, 3.599, 7.922], [0.593, 2.157, 9.047], [5.562, 2.706, 5.542], [6.838, 5.663, 12.242], [8.28, 10.356, 7.272], [6.307, 0.985, 11.792], [6.818, 10.139, 7.955], [4.544, 0.043, 5.152], [1.746, 2.021, 11.644], [5.649, 5.324, 16.285], [8.685, 7.259, 11.229], [9.652, 9.124, 9.537], [5.759, 1.071, 5.705], [3.595, 9.379, 7.303], [4.223, 4.923, 13.285], [6.686, 2.869, 9.961], [9.48, 6.137, 6.925], [3.01, 2.357, 12.518], [8.721, 3.647, 7.276], [3.735, 7.748, 5.293], [1.701, 9.236, 9.673], [0.486, 8.895, 5.669], [8.374, 9.799, 11.716], [9.421, 4.921, 11.911], [1.92, 6.02, 6.473], [4.563, 8.34, 8.107], [8.269, 2.636, 12.02], [1.916, 9.595, 5.224], [7.424, 5.178, 8.873], [0.292, 7.362, 5.099], [4.479, 8.23, 11.271], [6.726, 2.514, 11.543], [8.717, 0.44, 5.8], [3.476, 9.358, 5.674], [0.119, 4.393, 5.517], [10.071, 3.192, 6.511], [9.612, 3.352, 11.498], [9.642, 1.796, 5.799], [0.574, 0.648, 8.299], [3.09, 8.868, 11.885], [5.841, 8.981, 11.713], [5.688, 3.44, 12.373], [8.234, 5.179, 7.413], [4.521, 6.744, 11.841], [5.866, 0.78, 7.302], [6.679, 5.862, 22.405], [8.564, 7.926, 17.726], [4.93, 6.975, 22.114], [6.85, 6.779, 18.51], [6.677, 4.489, 23.877], [4.863, 4.195, 19.782], [1.431, 3.198, 23.505], [1.017, 5.306, 18.052], [3.18, 4.489, 23.876], [6.673, 0.292, 20.295], [8.43, 8.448, 23.501], [3.167, 1.567, 18.585], [1.432, 9.704, 21.918], [6.71, 3.076, 20.048], [8.43, 4.137, 19.834], [6.613, 1.406, 16.627], [3.178, 5.862, 22.402], [3.179, 9.739, 23.877], [10.18, 0.615, 22.401], [10.18, 4.492, 23.878], [3.18, 2.048, 23.932], [6.68, 7.298, 23.93], [1.443, 9.364, 19.852], [1.431, 4.453, 21.921], [1.225, 4.331, 16.107], [10.244, 5.603, 20.3], [5.408, 5.197, 17.94], [4.873, 2.656, 18.385], [1.59, 10.415, 14.265], [8.428, 4.453, 21.922], [8.43, 3.198, 23.504], [9.437, 9.331, 15.013], [10.18, 2.05, 23.929], [3.179, 7.298, 23.927], [4.93, 1.727, 22.114], [10.18, 7.301, 23.929], [9.802, 3.899, 15.859], [5.189, 7.913, 18.204], [6.87, 6.403, 16.357], [8.428, 9.703, 21.917], [8.505, 6.78, 13.867], [10.184, 0.357, 20.274], [1.234, 8.061, 18.129], [8.467, 0.323, 18.368], [8.429, 6.978, 22.113], [3.198, 5.488, 20.148], [6.612, 5.608, 20.232], [6.652, 1.554, 18.647], [3.191, 8.341, 19.702], [2.922, 3.379, 15.568], [5.236, 0.045, 16.06], [6.679, 0.612, 22.404], [6.146, 3.987, 15.534], [1.359, 0.28, 18.431], [10.179, 9.741, 23.87], [1.431, 8.448, 23.501], [4.929, 9.7, 21.92], [1.431, 1.73, 22.114], [8.49, 9.503, 19.833], [1.476, 4.216, 19.754], [4.931, 4.451, 21.919], [6.68, 2.048, 23.93], [6.68, 9.739, 23.876], [4.93, 8.446, 23.503], [0.011, 1.103, 16.174], [8.429, 1.729, 22.113], [3.179, 0.612, 22.405], [10.153, 6.772, 18.604], [1.429, 6.978, 22.112], [5.002, 9.303, 19.782], [10.179, 5.864, 22.405], [4.931, 3.197, 23.503], [0.424, 2.77, 12.281], [10.177, 1.563, 18.462], [1.796, 6.4, 15.97], [4.907, 1.141, 14.509], [1.486, 4.897, 14.034], [7.968, 3.014, 15.958], [8.349, 2.811, 18.046], [6.488, 9.118, 15.405], [1.666, 9.966, 16.217], [1.495, 2.818, 18.049], [10.172, 3.044, 19.895], [8.265, 1.715, 14.604], [4.116, 2.876, 14.064], [9.962, 0.605, 14.181], [8.516, 5.493, 18.394], [8.026, 7.975, 15.468], [6.878, 8.286, 19.931], [3.216, 0.306, 20.236], [2.814, 6.346, 14.084], [5.054, 0.117, 18.261], [3.103, 3.014, 20.072], [3.186, 7.158, 17.659], [10.121, 8.277, 20.006], [3.5, 8.704, 16.303]]}, "structure_after_r2SCAN": {"cell_angstrom": [10.5, 10.5, 29.0], "elements": "O O Si O O O O O O Si Si Si Si O O Si O Si O O O Si Si O O Si O O Si O O O O Si O Si Si O O Si O O O O O O O O Si O O O Si O O O O Si Si Si Si O Si Si O O O O O Si O O Hf O O Hf O Hf Hf O O O Hf Hf O O Hf O Hf O Hf O O O Hf O Hf O O O O O Hf O O O O O O O O O O O O O O O O Hf O O Hf Hf O O O Hf O O Hf Hf O O O Hf O O Hf Hf O Hf Hf Hf O Zr O O O Zr O O Po O O O Zr Po O Zr O O Po O O Po O O", "tags": "110010010100100011101110111010101001111001101001011001010110000100111010212121212121211122222212111112212222111211112111111211222211222212212122111111111111111111111111", "positions_angstrom": [[1.524, 0.404, 11.632], [4.406, 8.428, 9.68], [0.344, 5.976, 5.996], [9.718, 9.804, 5.184], [5.201, 4.814, 10.304], [4.152, 6.838, 7.682], [7.251, 0.693, 5.068], [3.521, 0.467, 16.436], [0.529, 8.757, 7.303], [6.877, 10.043, 11.165], [0.458, 9.596, 8.675], [3.5, 6.407, 6.255], [5.434, 5.127, 11.909], [6.832, 5.11, 6.546], [0.654, 3.058, 7.727], [5.507, 4.121, 6.414], [6.947, 10.209, 9.559], [9.432, 8.632, 11.054], [9.929, 2.687, 9.936], [6.113, 8.684, 7.688], [1.97, 2.307, 9.974], [6.149, 4.137, 9.19], [8.508, 6.038, 12.262], [4.323, 5.068, 5.799], [0.367, 8.662, 11.845], [1.74, 9.359, 11.268], [4.631, 5.818, 15.616], [5.189, 3.599, 7.922], [0.664, 2.134, 9.021], [5.562, 2.706, 5.542], [6.95, 5.658, 12.184], [8.28, 10.356, 7.272], [6.366, 0.942, 11.732], [6.818, 10.139, 7.955], [4.544, 0.043, 5.152], [1.901, 1.98, 11.579], [5.961, 5.047, 16.117], [8.816, 7.165, 11.12], [9.655, 9.137, 9.527], [5.759, 1.071, 5.705], [3.595, 9.379, 7.303], [4.406, 4.801, 13.22], [6.818, 2.823, 9.884], [9.48, 6.137, 6.925], [3.2, 2.286, 12.414], [8.721, 3.647, 7.276], [3.735, 7.748, 5.293], [1.707, 9.196, 9.652], [0.486, 8.895, 5.669], [8.375, 9.682, 11.726], [9.484, 4.8, 11.785], [1.92, 6.02, 6.473], [4.563, 8.34, 8.107], [8.405, 2.483, 11.981], [1.916, 9.595, 5.224], [7.441, 5.178, 8.871], [0.292, 7.362, 5.099], [4.514, 8.156, 11.251], [6.88, 2.43, 11.453], [8.717, 0.44, 5.8], [3.476, 9.358, 5.674], [0.119, 4.393, 5.517], [10.071, 3.192, 6.511], [9.731, 3.232, 11.47], [9.642, 1.796, 5.799], [0.574, 0.648, 8.299], [3.094, 8.712, 11.861], [5.84, 8.943, 11.723], [5.9, 3.384, 12.309], [8.234, 5.179, 7.413], [4.61, 6.663, 11.799], [5.866, 0.78, 7.302], [7.066, 5.433, 22.213], [8.896, 7.626, 17.637], [5.318, 6.546, 21.922], [7.206, 6.412, 18.38], [7.065, 4.06, 23.685], [5.236, 3.799, 19.6], [1.819, 2.769, 23.313], [1.383, 4.951, 17.849], [3.568, 4.06, 23.684], [7.056, -0.108, 20.094], [8.818, 8.019, 23.309], [3.526, 1.208, 18.445], [1.82, 9.274, 21.726], [7.088, 2.675, 19.867], [8.794, 3.754, 19.636], [6.928, 1.122, 16.435], [3.566, 5.433, 22.211], [3.567, 9.31, 23.685], [10.567, 0.186, 22.209], [10.567, 4.062, 23.686], [3.568, 1.619, 23.74], [7.068, 6.869, 23.738], [1.782, 8.978, 19.675], [1.819, 4.024, 21.729], [1.486, 4.168, 15.824], [10.637, 5.203, 20.102], [5.757, 4.845, 17.763], [5.233, 2.286, 18.209], [1.909, 10.046, 14.148], [8.816, 4.024, 21.73], [8.818, 2.769, 23.313], [9.744, 9.07, 14.981], [10.568, 1.621, 23.737], [3.566, 6.868, 23.736], [5.318, 1.298, 21.923], [10.568, 6.872, 23.737], [10.075, 3.67, 15.667], [5.542, 7.526, 18.049], [7.228, 6.077, 16.199], [8.816, 9.274, 21.725], [8.76, 6.633, 13.747], [10.553, -0.055, 20.069], [1.587, 7.699, 17.984], [8.828, -0.032, 18.166], [8.817, 6.548, 21.922], [3.576, 5.114, 19.914], [6.994, 5.196, 20.046], [7.032, 1.178, 18.464], [3.555, 7.972, 19.511], [3.167, 3.181, 15.382], [5.53, -0.197, 15.876], [7.067, 0.183, 22.212], [6.395, 3.709, 15.321], [1.743, -0.11, 18.254], [10.567, 9.312, 23.679], [1.818, 8.019, 23.309], [5.317, 9.271, 21.728], [1.819, 1.3, 21.922], [8.85, 9.111, 19.62], [1.844, 3.824, 19.56], [5.318, 4.022, 21.727], [7.068, 1.619, 23.739], [7.068, 9.31, 23.684], [5.318, 8.017, 23.311], [0.381, 0.838, 16.073], [8.817, 1.3, 21.921], [3.567, 0.183, 22.213], [10.517, 6.408, 18.453], [1.817, 6.549, 21.92], [5.378, 8.934, 19.601], [10.566, 5.434, 22.213], [5.318, 2.768, 23.311], [0.57, 2.698, 12.235], [10.551, 1.201, 18.275], [2.106, 6.224, 15.856], [5.17, 0.936, 14.343], [1.693, 4.861, 13.851], [8.262, 2.745, 15.786], [8.706, 2.47, 17.854], [6.755, 8.836, 15.254], [2.039, 9.603, 16.089], [1.866, 2.423, 17.965], [10.521, 2.657, 19.72], [8.614, 1.447, 14.466], [4.425, 2.694, 13.927], [10.321, 0.301, 14.142], [8.882, 5.147, 18.21], [8.309, 7.736, 15.392], [7.235, 7.89, 19.797], [3.613, -0.088, 20.056], [3.105, 6.244, 14.021], [5.438, -0.257, 18.064], [3.487, 2.633, 19.933], [3.548, 6.807, 17.556], [10.476, 7.874, 19.87], [3.823, 8.396, 16.185]]}, "run_times": ["melt and quench of 2 cells with the learned potential PET-MAD, 64 runs (168 atoms): 2,238 to 5,325 s each on 4 vCPUs (AMD EPYC, Intel Xeon).", "r²SCAN relaxation, 127 runs (168 atoms): 553 to 5,381 s each on 16 vCPUs (AMD EPYC, Intel Xeon).", "HSE06 single point, 4 runs (168 atoms): 785 to 1,457 s each on 16 vCPUs (AMD EPYC, Intel Xeon)."]}